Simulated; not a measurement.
{"formula": "CaScO(BO3)", "space_group": "Pnma", "property": "surface energy and band edges", "of": {"face": "(1 1 0)", "termination": "half a plane of O, with B at 0.21 Å beneath it as cut"}, "method": {"name": "r²SCAN on a slab, with HSE06 for the band edges that are marked so", "program": "dft", "known_error": "In our tests on ten faces, ionisation energies were on average 0.4 eV off in HSE06 and 0.8 in r²SCAN, and up to 1.1 and 1.7 too low (MgO), and seven faces' affinities 0.3 and 0.4 eV off on average, and up to 0.9 and 1.2; the surface energy is untested."}, "notes": ["The band edges are the crystal's own, and leave out the face's states in the gap.", "The cut leaves half of one plane on each side, and a face that ends in a whole plane can have very different values.", "The cut breaks 7.9 Ca–O (2.31 to 2.41 Å) and 7.9 Sc–O (2.07 to 2.24 Å) bonds per nm², for the two new faces together.", "The slab is bare and stoichiometric. A learned potential (PET-OMat) chose its cut and starting positions, from which r²SCAN relaxed it, with its middle held. A reconstruction may have been missed.", "The remaining notes are on the crystal's structure and ground state.", "The gap in r²SCAN is typically 20 to 30% too narrow, by our tests."], "caution": "Some of these results are doubtful; see the notes after them.", "values": {"surface_energy_J_per_m2": 0.9, "ionisation_energy_eV": 5.77, "electron_affinity_eV": 0.94, "ionisation_energy_hse06_eV": 6.55, "electron_affinity_hse06_eV": 0.36, "gap_at_face_eV": 4.39, "filled_surface_states_above_valence_top_eV": 0.2, "empty_surface_states_below_conduction_bottom_eV": 0.25, "tensile_surface_stress_averaged_over_directions_N_per_m": 0.8, "outer_atoms_move_out_from_slab_middle_A": {"O": {"least": -0.3, "greatest": 0.03}}}, "structure": {"cell": {"a": 10.273, "b": 3.349, "c": 9.386}, "sites": [["Ca", "4c", 0.089, 0.25, 0.1563], ["Sc", "4c", 0.1085, 0.25, 0.5733], ["B", "4c", 0.1967, 0.25, 0.8649], ["O", "4c", 0.0028, 0.25, 0.3839], ["O", "4c", 0.0636, 0.25, 0.8751], ["O", "4c", 0.2577, 0.25, 0.7339], ["O", "4c", 0.2682, 0.25, 0.9897]], "relaxed_in": "r²SCAN", "starting_structure": "a measured one from the Crystallography Open Database", "slab": {"atoms": 168, "thickness_A": 19.1, "surface_cell": {"a": 9.39, "b": 10.8, "gamma": 90.0}}}, "ground_state": {"method": "r²SCAN", "program": "dft", "energy_above_hull_meV_per_atom": 0, "magnetic_order": "none"}, "notes_on_the_results": {"notes": ["The lowest of the face's empty states lies only 1.18 eV under the vacuum level, and so may reach well outside the face.", "Another cut of this face gives 0.89 J/m²."]}, "run_times": {"this_property": ["The learned potential PET-OMat, first guess at the structure, which DFT may not use (28 atoms): 10 s on 4 vCPUs (AMD EPYC).", "The learned potential PET-OMat, screening and relaxations of candidate slabs, 4 runs: from 2.5 min (at most 128 atoms, 1 face) to 14 min (at most 128 atoms, 13 faces) on 16 vCPUs, summing to 34 min.", "r²SCAN relaxation in a fixed cell (112 atoms, 4 k-points, cell with vacuum, 6 steps): 85 s on 16 vCPUs (AMD EPYC).", "r²SCAN single point (112 atoms, 6 k-points, cell with vacuum): 48 s on 16 vCPUs (AMD EPYC).", "r²SCAN single point, 3 runs (28 atoms): from 9 s (54 k-points) to 32 s (48 k-points) on 4 vCPUs, summing to 68 s.", "r²SCAN relaxation in a fixed cell, 7 runs (4 k-points, cell with vacuum): from 56 s (112 atoms, 8 steps) to 97 s (168 atoms, 7 steps) on 16 vCPUs (AMD EPYC), summing to 9.4 min.", "r²SCAN single point, 11 runs (cell with vacuum): from 22 s (112 atoms, 2 k-points) to 1.9 min (168 atoms, 6 k-points) on 16 vCPUs (AMD EPYC), summing to 10 min.", "r²SCAN single point with band energies, 4 runs (168 atoms, 6 k-points, cell with vacuum): from 2.7 min to 4.4 min (both of those: bands at 12 k-points) on 16 vCPUs (AMD EPYC), summing to 13 min.", "r²SCAN single point with band energies, 2 runs (28 atoms, 24 k-points, bands at 1 k-point): 12 to 13 s each on 4 vCPUs (AMD EPYC).", "HSE06 single point (28 atoms, 24 k-points): 10 s on 16 vCPUs (AMD EPYC).", "HSE06 single point, 4 runs (112 atoms, cell with vacuum): from 98 s (2 k-points) to 3.2 min (4 k-points) on 16 vCPUs (AMD EPYC), summing to 11 min.", "Together these used 21 vCPU-hours.", "These runs were for 4 cuts of its faces together."]}}